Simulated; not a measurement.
{"formula": "SrRh6Sn6", "space_group": "Immm", "property": "orbital make-up of the electronic states", "method": {"name": "r²SCAN, with Löwdin's projections of the states", "program": "our DFT code", "known_error": "In our tests on 61 crystals, our DFT code and VASP agreed within 0.05 eV on a centre and 1 point on a share nine times in ten, but another choice of orbitals often changes a share by 10 to 60% of itself, and typically moves a centre by 0.1 eV, or by 0.3 for an early metal's d and 0.7 for a metal's p."}, "notes": ["Our DFT code projects the states on free atoms' orbitals, made orthogonal by Löwdin's method, and our own script averages over energy, so counts and shares are approximate.", "A shell's centre is the mean energy of the middle 80% of its filled states, over all its element's atoms, and its marks are the means around their 10% and 90% points. Its count includes its share of the bonds, so a formally empty shell has one too.", "Energies are from the Fermi level, and states are counted down to −12 eV, or −17 for Sn 5s and Sn 5p. A shell may have gaps between its marks, so its centre is a mean and needn't be a level. Weight in a distant band can pull a mark far out, and the centre too.", "Densities of states are of both spins, and are converged to about 5%, except beside narrow peaks and in dips. Those at the Fermi level are averaged over about 0.1 eV, so beside a steep edge they take in its tail.", "The rest of the states lies in shells that aren't named, such as most elements' outer s, or in no orbital, as between the atoms. Most metals' empty p shells aren't projected on, so their neighbours' counts and shares take in part of that weight.", "The empty d shell of Sr is projected on for the shares, and not for the counts.", "The d shell of Sr is wide enough to take in part of the neighbours' states, so its weight at the Fermi level can be too high.", "These states are calculated without spin–orbit coupling, which would split Sn 5p."], "values": {"filled_shells": {"Rh 4d": {"electrons_per_atom": 8.4, "centre_eV": -2.46, "lower_mark_eV": -4.5, "upper_mark_eV": -0.9}, "Sn 5s": {"electrons_per_atom": 1.4, "centre_eV": -7.78, "lower_mark_eV": -10.0, "upper_mark_eV": -3.1}, "Sn 5p": {"electrons_per_atom": 2.6, "centre_eV": -3.48, "lower_mark_eV": -6.9, "upper_mark_eV": -0.9}}, "states_at_the_fermi_level_per_eV_per_atom": 0.3, "mean_states_per_eV_per_atom_in_ranges_from_the_fermi_level": {"−1.5 to 0 eV": 0.91, "−0.3 to 0 eV": 0.37, "0 to 0.3 eV": 0.28, "0 to 1.5 eV": 0.41}, "shares_at_the_fermi_level_percent": {"Rh 4d": 50, "Sn 5p": 37, "Sr 4d": 5, "Sn 5s": 3, "the rest": 5}, "states_at_the_fermi_level_per_eV_per_atom_of_its_element": {"Sr 4d": 0.19, "Rh 4d": 0.33, "Sn 5s": 0.021, "Sn 5p": 0.24}}, "structure": {"cell": {"a": 5.671, "b": 8.726, "c": 9.806}, "sites": [["Sr", "2a", 0, 0, 0], ["Rh", "4h", 0, 0.2482, 0.5], ["Rh", "8k", 0.25, 0.25, 0.25], ["Sn", "4g", 0, 0.3398, 0], ["Sn", "4i", 0, 0, 0.3366], ["Sn", "4j", 0.5, 0, 0.1705]], "relaxed_in": "r²SCAN", "starting_structure": "a calculated one from the Alexandria database"}, "ground_state": {"method": "r²SCAN", "program": "our DFT code", "energy_above_hull_meV_per_atom": 38, "magnetic_order": "none"}, "notes_on_the_results": {"notes": ["Within 1.5 eV of the Fermi level the density of states, per eV and atom and averaged over about 0.1 eV, is highest (1.68) at −1.25 eV. Within 1.5 eV of the Fermi level it is lowest (0.21) at +0.35 eV."]}, "run_times": {"this_property": ["Our DFT code, r²SCAN single point with density of states, 2 runs (13 atoms, 7×7×7 k-mesh, 14×14×14 k-mesh for the density of states): 47 s to 1.9 min each on 16 vCPUs.", "Of these, the runs added for the analysis of the shells (methods run: r²SCAN) used 31 vCPU-minutes.", "Of these, the runs added for the analysis of the Fermi level (methods run: r²SCAN) used 13 vCPU-minutes.", "A calculation may also rest on runs that weren't added for it."]}}